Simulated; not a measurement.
{"formula": "Ti4WIr3", "space_group": "I4/mmm", "property": "optical response and colour of a metal", "method": {"name": "r²SCAN", "program": "dft", "known_error": "In our tests on 21 metals, its reflectance near 633 nm missed the measured one by 4 percentage points in the median, but by 19 to 28 in copper, TiN and AuAl₂, and in an earlier test by 38 in VN."}, "notes": ["The spectrum is that of independent particles, without local fields or spin–orbit coupling. The free electrons' damping isn't calculated, but taken as 0.1 eV. The transitions between bands are smeared by 0.1 eV, and their lifetimes, which would smooth peaks and dips, are left out.", "A reflectance is a flat surface's at normal incidence, and the colour is that of its mirror reflection in daylight. They and ε are means over polarisations. The film is free-standing and has that mean ε, and the sunlight is AM1.5G. The sphere is far smaller than the wavelength, and a value for a range is a mean over photon energy.", "The lowest plasmon is taken as the first energy at which ε₁ rises through zero with an ε₂ under 2, or under 5 if that zero is sharp. The strongest peak of energy loss can lie far higher. Over 8 eV ε₁ often grazes zero, so the plasmon can be many eV wide, and another zero could have counted. Its energy hasn't been tested against measurement."], "structure": {"cell": {"a": 4.414, "c": 12.306}, "sites": [["Ti", "8g", 0, 0.5, 0.1243], ["W", "2a", 0, 0, 0], ["Ir", "2b", 0, 0, 0.5], ["Ir", "4e", 0, 0, 0.2524]], "relaxed_in": "r²SCAN", "starting_structure": "a calculated one from the Alexandria database"}, "values": {"unscreened_plasma_energy_of_free_electrons_eV": 3.95, "least_unscreened_plasma_energy_over_polarisations_eV": 2.99, "polarisation_of_plasmon_and_onset": "across c", "lowest_plasmon_eV": 13.54, "interband_onset_eV": null, "reflectance_percent": {"450 nm": 60, "550 nm": 64, "633 nm": 62, "650 nm": 61}, "permittivity_at_633_nm": {"ε1": 18, "ε2": 46}, "interband_ε2": {"0.5 eV": 36, "0.75 eV": 23, "1 eV": 24, "1.25 eV": 25, "1.5 eV": 32, "2 eV": 48, "3 eV": 20, "5 eV": 15}, "colour_CIELAB": {"L*": 84, "a*": -2, "b*": 3, "C*": 4}, "sunlight_absorbed_by_an_opaque_piece_percent": 40, "daylight_through_a_10_nm_film_percent": 9, "width_of_hyperbolic_range_eV": 0.0, "absorption_of_a_small_sphere_in_water_um2_per_um3": {"400 to 700 nm": 8.8, "700 to 1350 nm": 2.9}, "mean_interband_ε2_from_800_to_2500_nm": 26}, "ground_state": {"method": "r²SCAN", "program": "dft", "energy_above_hull_meV_per_atom": 0, "magnetic_order": "none"}, "notes_on_the_results": {"notes": ["The free electrons' plasma energy is 3.95 eV (4.3 across c and 3.0 along c). The plasmon is given for light polarised across c, where the crystal conducts best. That polarisation's ε₁ first rises through zero at 0.85 eV, but with an ε₂ of 26 that is too damped to count as a plasmon. The lowest zero that is sharp, or has little loss, is the plasmon at 13.54 eV.", "Up to 8 eV, the mean ε₂ of the transitions between bands has a local peak of 49 at 2.0 eV. For light polarised across c, the ε₂ of the transitions between bands is already over 1 at 0.3 eV, the lowest energy that is looked at, so no onset is given. A clear window, in which it stays under 1 just above the plasmon, is looked for only where the plasmon lies under 5 eV.", "At 633 nm, depending on the polarisation, it reflects 61% across c and 64% along c, a contrast of 3 points.", "The absorption of a small sphere of it in water has no strong, clear peak between 0.5 and 5 eV, but rises to 34 μm² per μm³ by 5 eV. The sphere's plasmon needs ε₁ near −3.5 and a small ε₂.", "From 3.30 eV to 4.03 eV, ε₁ is negative for one polarisation and positive for another, and that is the widest of several such stretches. But to count as hyperbolic it has to be larger in size than ε₂ in both, and no such range is 0.05 eV wide. Within that stretch it comes nearest at 3.47 eV, where ε is 2.3 + 17i across c and −2.4 + 18i along c."]}, "run_times": {"this_property": ["r²SCAN single point with independent-particle optics (8 atoms, 512 k-points, 77 empty bands): 21 min on 4 vCPUs (AMD EPYC)."]}}